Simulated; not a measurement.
{"material": "amorphous As₃₃Se₆₇", "family": "infrared chalcogenide glasses", "design": {"base": "Se", "second": "As", "second_percent": 33, "third": null, "third_percent": 0, "fourth": null, "fourth_percent": 0}, "nominal_atomic_percent": {"As": 33.0, "Se": 67.0}, "method": "One cell of this glass, which learned potentials quenched from the melt and DFT then relaxed. One cell's values scatter about the glass's. The melts were cooled under a load, which was chosen to bring six trial glasses near their measured densities. So fast a quench leaves more disorder than a real glass has, and the composition may really crystallise or unmix. VASP then calculated the cells in r²SCAN+rVV10 at one k-point, without spin. A cell counts as relaxed if no force is over 0.15 eV/Å. A learned potential proposes how the ions follow a strain or a field, and directions in which it slides are pinned. That can leave one cell's modulus a fifth too high. The moduli are Voigt's averages, an upper bound. Neighbours are counted within 0.4 Å of the sum of their covalent radii but not across four-membered rings, and their means are over the atoms. The mean bond length averages each kind of bond's median. The formation energy is from the elements' crystals and molecules, whose runs had their own cutoff and k-meshes, with no correction. The electrons' responses are plain r²SCAN's. The spectrum is of independent electrons on a finer mesh, with the empty bands raised by HSE06's shift. Tauc's line is fitted where α is 100,000 to 400,000 per cm. The index is at 1550 nm, from that spectrum alone. The index leaves out the defects' absorption, below the Tauc gap or under 0.25 eV in r²SCAN. A nearly gapless cell's index can be a fifth from the others'.", "check_against_measurements": {"summary": "Against measurements on chalcogenide films and glasses, this method's mean error, and its root-mean-square error in a change, were: density 3% low and 4% (32 cases, and 1 with no value); Young's modulus 14% low and 20% (32 cases); index 7% high and 11% (18 cases); dielectric constant κ 4% high and 24% (8 cases, and 2 with no value); Tauc gap 22% low and 29% (27 cases). Over amorphous materials of all sorts, they were 1% high and 2% for 50 bond lengths, and 1% high and 13% for 53 coordination numbers. Between like materials the Tauc gap did no better than predicting no change. There were too few cases to judge dielectric constant κ. No formation energy or thermal conductivity was compared.", "properties": {"density": {"bar": "met", "least_change_taken_as_resolved": "10%"}, "Young's modulus": {"bar": "missed, with an error in a change of 20%, against a bar of 13% and 44% for predicting no change", "least_change_taken_as_resolved": "22%"}, "refractive index": {"bar": "missed, with an error in a change of 11%, against a bar of 3.5% and 22% for predicting no change", "least_change_taken_as_resolved": "13%"}, "mean bond length": {"bar": "missed, with an error in a change of 2.7% among films, against a bar of 2% and 22% for predicting no change", "least_change_taken_as_resolved": "4%"}, "mean coordination number": {"bar": "missed, with an error in a change of 13% (15% among films), against a bar of 10% and 69% for predicting no change", "least_change_taken_as_resolved": "17%"}}, "failed": {"Tauc gap, between like materials": "an error in a change of 29%, against a bar of 9% and 24% for predicting no change"}}, "atoms_in_the_cell": {"As": 34, "Se": 69}, "density_g_per_cm3": 4.47, "youngs_modulus_gpa": 14.934, "mean_coordination": 2.35, "mean_bond_length_angstrom": 2.417, "formation_energy_ev_per_atom": -0.016, "bulk_modulus_gpa": 13.511, "shear_modulus_gpa": 5.675, "failures": [], "structure_from_the_learned_potential": {"cubic_cell_side_angstrom": 14.326, "positions_angstrom": {"As": [[1.654, 3.026, 5.914], [1.062, 13.204, 12.945], [4.808, 0.328, 8.306], [9.488, 4.905, 12.195], [2.907, 5.936, 7.054], [11.652, 6.302, 0.346], [14.258, 6.095, 9.013], [4.989, 8.002, 4.8], [11.576, 13.033, 13.513], [9.113, 1.879, 13.91], [1.329, 8.97, 5.378], [7.302, 10.394, 3.576], [10.181, 10.409, 5.648], [9.838, 11.381, 10.64], [6.38, 2.155, 11.246], [9.504, 9.133, 13.302], [6.774, 7.079, 12.199], [9.358, 12.49, 0.26], [13.257, 1.95, 12.175], [2.972, 6.305, 2.684], [0.327, 12.554, 6.205], [13.176, 0.834, 5.09], [3.362, 8.387, 11.388], [4.152, 13.883, 0.236], [5.065, 8.781, 8.427], [9.999, 13.705, 7.335], [8.922, 4.303, 7.594], [5.315, 2.469, 4.611], [0.509, 7.027, 0.078], [10.944, 7.115, 8.207], [4.401, 10.793, 1.59], [12.745, 9.086, 3.454], [4.314, 3.116, 1.03], [12.764, 1.273, 1.267]], "Se": [[4.18, 10.265, 10.119], [6.699, 3.494, 8.037], [2.67, 2.161, 2.541], [1.088, 5.342, 5.504], [7.347, 1.226, 4.949], [0.313, 11.128, 8.096], [10.822, 0.934, 5.658], [2.356, 13.897, 6.452], [4.95, 5.753, 5.756], [14.159, 14.216, 11.127], [5.999, 14.236, 10.344], [3.371, 13.527, 12.281], [2.011, 9.591, 7.597], [2.42, 14.301, 8.782], [11.737, 5.887, 4.787], [1.223, 11.18, 4.436], [7.426, 9.589, 8.234], [0.26, 2.065, 14.171], [9.519, 13.78, 10.935], [2.639, 12.458, 1.522], [1.646, 8.177, 1.887], [13.823, 2.361, 6.824], [2.851, 3.669, 7.937], [13.161, 2.539, 3.304], [0.692, 5.239, 11.142], [6.037, 3.699, 2.652], [8.822, 4.181, 0.145], [7.964, 7.56, 14.31], [3.946, 2.373, 11.694], [5.069, 11.239, 3.914], [9.513, 2.893, 11.041], [5.086, 6.73, 9.558], [8.561, 1.231, 1.94], [8.319, 11.868, 5.202], [11.28, 11.695, 7.39], [6.172, 4.789, 12.906], [5.91, 12.235, 0.361], [7.129, 11.782, 8.883], [8.029, 10.64, 12.089], [9.795, 10.283, 1.074], [8.314, 4.942, 5.328], [4.103, 4.737, 11.673], [3.057, 5.137, 0.584], [11.802, 11.16, 12.028], [5.103, 7.382, 2.48], [4.961, 8.309, 13.173], [13.597, 5.428, 1.439], [4.164, 0.644, 3.513], [11.35, 8.142, 10.357], [7.508, 1.398, 7.327], [11.875, 5.043, 12.609], [0.783, 11.11, 11.737], [10.018, 13.735, 2.226], [13.848, 13.668, 2.17], [13.326, 8.55, 5.765], [0.594, 2.923, 10.709], [12.109, 5.062, 8.759], [8.687, 6.433, 8.731], [12.852, 8.377, 14.152], [7.364, 8.31, 4.852], [13.635, 8.305, 9.843], [11.58, 11.162, 3.83], [6.892, 1.089, 13.348], [5.415, 12.514, 7.339], [10.798, 7.651, 3.482], [10.231, 4.213, 4.192], [2.061, 9.712, 13.107], [11.087, 0.193, 9.34], [13.091, 11.922, 0.743]]}}, "structure_relaxed_by_dft": {"cubic_cell_side_angstrom": 14.375, "positions_angstrom": {"As": [[1.553, 2.773, 5.858], [0.969, 13.569, 13.038], [4.754, 14.328, 8.333], [9.601, 5.021, 12.414], [2.768, 5.773, 6.952], [11.602, 6.299, 0.752], [14.281, 6.443, 8.911], [5.15, 8.157, 4.826], [11.487, 13.296, 13.329], [9.07, 2.027, 13.92], [1.587, 8.599, 5.766], [7.504, 10.456, 3.388], [10.493, 10.482, 5.579], [10.129, 11.349, 10.495], [6.143, 1.909, 11.29], [9.688, 9.254, 13.309], [6.547, 7.436, 12.546], [9.359, 12.598, 0.162], [13.386, 2.222, 12.167], [3.066, 6.335, 2.513], [0.571, 12.356, 5.569], [13.102, 0.827, 5.164], [2.977, 8.361, 12.213], [4.496, 14.051, 0.625], [4.228, 8.335, 8.791], [9.963, 13.947, 7.206], [8.972, 4.36, 7.543], [5.45, 2.625, 4.714], [0.343, 6.724, 0.159], [10.879, 7.312, 8.347], [4.251, 10.882, 1.721], [13.097, 8.937, 3.507], [4.528, 3.101, 1.027], [12.817, 1.525, 1.249]], "Se": [[4.383, 9.673, 10.746], [6.837, 3.462, 8.187], [2.828, 2.134, 2.49], [1.261, 5.068, 5.18], [7.394, 1.233, 5.025], [14.238, 11.161, 7.506], [10.731, 1.064, 5.462], [2.132, 13.88, 6.663], [5.108, 6.036, 6.049], [14.305, 0.163, 11.14], [6.065, 14.06, 10.345], [3.548, 14.165, 12.663], [1.784, 9.811, 7.865], [2.683, 13.131, 8.833], [11.582, 5.868, 4.808], [1.685, 10.54, 4.353], [6.359, 9.086, 7.88], [0.32, 2.237, 14.2], [9.558, 13.731, 10.631], [2.729, 12.78, 1.74], [1.782, 8.136, 1.499], [13.749, 2.409, 6.864], [2.914, 3.502, 7.757], [13.305, 2.563, 3.419], [0.556, 5.626, 11.099], [6.145, 3.786, 2.682], [8.523, 4.294, 0.149], [8.016, 7.835, 0.03], [3.761, 2.046, 12.03], [5.34, 11.389, 3.879], [9.466, 2.958, 11.332], [4.931, 5.97, 9.31], [8.365, 1.202, 1.94], [8.615, 11.884, 5.037], [11.357, 11.986, 7.278], [6.179, 5.017, 12.722], [5.717, 12.02, 0.154], [6.857, 11.197, 8.734], [8.275, 10.748, 12.011], [10.138, 10.478, 0.975], [8.119, 5.007, 5.347], [4.158, 5.359, 11.447], [3.114, 5.019, 0.504], [11.997, 11.326, 12.016], [5.212, 7.424, 2.53], [4.72, 8.27, 13.871], [13.572, 5.566, 1.959], [4.301, 0.775, 3.711], [11.388, 8.038, 10.597], [7.367, 1.313, 7.458], [11.892, 4.766, 13.267], [1.331, 11.629, 11.647], [10.05, 13.935, 2.059], [13.745, 13.862, 2.094], [13.599, 8.169, 5.782], [0.674, 3.305, 10.747], [12.207, 5.293, 8.556], [8.695, 6.386, 8.818], [12.867, 8.275, 14.351], [7.558, 8.346, 4.636], [13.517, 8.614, 9.779], [12.093, 11.122, 3.864], [7.008, 0.883, 13.309], [6.015, 12.656, 7.081], [10.939, 7.825, 3.568], [9.987, 4.362, 4.069], [1.748, 10.132, 13.449], [11.113, 0.371, 9.185], [13.189, 12.271, 0.398]]}}, "run_times": ["melt and quench on a learned NEP in LAMMPS, and an anneal on PET-MAD-S 1.6, 6 runs (97 to 103 atoms): 703 to 1,156 s each on 4 vCPUs (AMD EPYC, Intel Xeon).", "r²SCAN+rVV10 relaxation in VASP, 6 runs (97 to 103 atoms): 411 to 2,178 s each on 16 vCPUs (AMD EPYC, Intel Xeon).", "r²SCAN response to a field in VASP, 3 runs (97 to 103 atoms): 2,157 to 2,661 s each on 16 vCPUs (AMD EPYC).", "r²SCAN+rVV10 force constants in VASP, 3 runs (97 to 103 atoms): 577 to 978 s each on 16 vCPUs (AMD EPYC, Intel Xeon).", "r²SCAN+rVV10 elastic constants in VASP, 6 runs (97 to 103 atoms): 636 to 1,660 s each on 16 vCPUs (AMD EPYC, Intel Xeon).", "HSE06 levels in VASP, 4 runs (97 to 103 atoms): 193 to 288 s each on 16 vCPUs (AMD EPYC).", "r²SCAN optical spectrum in VASP, 4 runs (97 to 103 atoms): 385 to 780 s each on 16 vCPUs (AMD EPYC, Intel Xeon).", "r²SCAN response to a field in VASP, with no result: 65 s on 16 vCPUs (Intel Xeon)."]}